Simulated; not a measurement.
{"formula": "Au6ZnIn", "space_group": "Fmmm", "property": "relaxed structure and formation energy", "method": {"name": "r²SCAN", "program": "dft", "known_error": "On alloys and other crystals with few anions or none in our tests, it missed measured formation enthalpies by 0.05 eV per atom and volumes by 1.5% on average. Its competing phases and elements may have used any of our builds. Put on one zero, their energies agreed within 0.13 meV per atom in nine of ten, but about one magnetic run in fifty ended in another state."}, "notes": ["The values with spin–orbit coupling rest on a further run, with no atom moved. All the others leave it out.", "The hull is built from a list of measured and predicted phases of these elements, in the same method. Most of those were relaxed by a learned potential and then loosely by DFT, which in a few left the potential's cell as it was.", "In our tests the cohesive energies of 22 transition metals missed by 0.4 eV per atom on average, and a compound carries its elements' errors in proportion.", "The states at the Fermi level are averaged over about 0.1 eV.", "A label such as Au1 counts that element's sites, in the structure's order.", "The formation energy is relative to fcc Au, hcp Zn and tetragonal In.", "Our list of phases has no other structure of this formula, so none was compared."], "structure": {"cell": {"a": 6.965, "b": 7.192, "c": 11.397}, "sites": [["Au", "8i", 0, 0, 0.2422], ["Au", "16j", 0.25, 0.25, 0.1231], ["Zn", "4a", 0, 0, 0], ["In", "4b", 0, 0, 0.5]], "relaxed_in": "r²SCAN", "before_relaxation": {"source": "a calculated one from the Alexandria database", "space_group": "Fmmm", "cell": {"a": 6.458, "b": 7.705, "c": 11.726}, "sites": [["Au", "8i", 0, 0, 0.2433], ["Au", "16j", 0.25, 0.25, 0.1228], ["Zn", "4a", 0, 0, 0], ["In", "4b", 0, 0, 0.5]]}}, "values": {"formation_energy_eV_per_atom": -0.099, "energy_above_hull_meV_per_atom": 47, "cohesive_energy_eV_per_atom": 3.15, "band_gap_eV": 0.0, "states_at_fermi_level_per_eV_per_atom": 0.33, "unenhanced_sommerfeld_coefficient_mJ_per_K2_per_mol_of_atoms": 0.77, "density_g_per_cm3": 15.85, "volume_Å3_per_atom": 17.84, "magnetic_order": "none", "formation_energy_with_spin_orbit_eV_per_atom": -0.099, "band_gap_with_spin_orbit_eV": 0.0, "states_at_fermi_level_with_spin_orbit_per_eV_per_atom": 0.34, "dimensions_of_bonding": 3, "is_polar": false, "nearest_neighbours_Å": {"Au–Zn": 2.76, "Au–Au": 2.81, "Au–In": 2.87}, "neighbours": {"Au1": "1 Zn at 2.76 Å, 8 Au (4 at 2.85 and 4 at 2.94 Å) and 1 In at 2.94 Å", "Au2": "6 Au at 2.81 to 2.94 Å, 2 Zn at 2.87 Å and 2 In at 2.87 Å", "Zn": "10 Au (2 at 2.76 and 8 at 2.87 Å)", "In": "10 Au (8 at 2.87 and 2 at 2.94 Å)"}, "shortest_distances_of_other_pairs_Å": {"Zn–In": 3.48}, "lowest_mixture_of_other_formulas": [{"formula": "Au3Zn", "space_group": "Cmce", "share_of_atoms": 0.5, "formation_energy_eV_per_atom": -0.149, "structure_is_from": "the Materials Project"}, {"formula": "Au10In3", "space_group": "P6_3/m", "share_of_atoms": 0.464, "formation_energy_eV_per_atom": -0.131, "structure_is_from": "the Materials Project"}, {"formula": "AuIn", "space_group": "Cmcm", "share_of_atoms": 0.036, "formation_energy_eV_per_atom": -0.28, "structure_is_from": "our own calculations"}], "energy_above_that_mixture_meV_per_atom": 47}, "notes_on_the_results": {"notes": ["DFT reaches this structure both by itself and after a learned potential has taken the relaxation's first steps. No distortion of lower symmetry was looked for, except any that an order of spins or orbitals brings, so the crystal may be unstable against one.", "No lower state came from starting with parallel spins."]}, "run_times": {"relaxation_and_ground_state": ["The learned potential PET-MAD, first guess at the structure, which DFT may not use (8 atoms): 15 s on 4 vCPUs (AMD EPYC).", "r²SCAN single point, 6 runs (8 atoms): from 6 s (243 k-points, light settings) to 16 s (720 k-points) on 4 vCPUs (AMD EPYC), summing to 62 s.", "r²SCAN relaxation, 2 runs (8 atoms): 16 s (288 k-points, 10 steps) and 36 s (720 k-points, 13 steps) on 16 vCPUs (AMD EPYC).", "r²SCAN relaxation (8 atoms, 135 k-points, 6 steps): 12 s on 4 vCPUs (AMD EPYC).", "r²SCAN single point with band energies (8 atoms, 360 k-points, bands at 251 k-points): 13 s on 16 vCPUs (AMD EPYC).", "r²SCAN single point with density of states (8 atoms, 147 k-points, 1,176-point k-mesh for the density of states): 21 s on 4 vCPUs (AMD EPYC).", "r²SCAN+SOC single point with density of states (8 atoms, 147 k-points, 1,176-point k-mesh for the density of states): 34 s on 16 vCPUs (Intel Xeon).", "Together these used 34 vCPU-minutes."]}}